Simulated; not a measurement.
{"formula": "TiGe2", "space_group": "Fddd", "property": "dilute substitutional solute", "of": {"solute": "Zn"}, "method": {"name": "r²SCAN supercell, relaxed in a fixed cell and corrected for its strain", "program": "dft", "known_error": "In pure non-magnetic metals, plain r²SCAN missed 22 measured heats of solution by 0.13 eV on average and up to 0.5, 32 changes of volume by 0.6 Å³ and up to 3.8, with transition metals' the worst, and 18 bindings with a vacancy by 0.07 eV and up to 0.2, and all three heats at saturation were 0.3 to 0.7 eV too high; no compound was checked."}, "notes": ["One atom of Zn took the place of one of Ge or Ti in a supercell of 48 atoms that repeats every 10.0 Å, and the atoms were relaxed in the fixed cell. Each of two unlike sites was calculated.", "No site between the atoms was calculated. Each relaxation kept its starting symmetry, so a lower form with less would have been missed. Zero-point motion and the entropy of vibrations are left out.", "The remaining notes are on the crystal's structure and ground state.", "A real form can lie above another if it is made at high pressure or temperature. DFT can also misrank two forms, as r²SCAN puts rutile above anatase, and hcp Co above bcc."], "caution": "The crystal's structure or ground state is in some doubt; see the notes after the results.", "values": {"replaces": "Ge", "heat_of_solution_from_its_element_eV": 0.37, "chemical_potential_of_the_replaced_atom_for_that_heat_from_its_element_eV": 0.0, "heat_of_solution_at_saturation_eV": 0.37, "change_of_volume_Å3_per_solute_atom": 0.9}, "structure": {"origin_choice": 2, "cell": {"a": 5.031, "b": 8.618, "c": 8.755}, "sites": [["Ti", "8a", 0.125, 0.125, 0.125], ["Ge", "16f", 0.125, 0.4572, 0.125]], "relaxed_in": "r²SCAN", "starting_structure": "a calculated one from the Materials Project"}, "ground_state": {"method": "r²SCAN", "program": "dft", "energy_above_hull_meV_per_atom": 48, "magnetic_order": "none"}, "notes_on_the_results": {"notes": ["Its heat of solution on Ge is 0.37 eV, counted from hcp Zn (space group P6_3/mmc). That is for the growth of the host that favours the solute most, with a chemical potential, counted from the element at 0 K, of 0.00 eV for Ge, in equilibrium with solid Ti₅Ge₄ from the Materials Project. It would be 2.11 eV on Ti, in the growth that favours each. None of the compounds of Zn that were calculated would form first in that growth, so the heat at saturation is the same. The higher that is, the less dissolves. The host lies 48 meV per atom above its competing phases, which set the chemical potentials. Its own atoms' are on average that much higher, and one element's may be several times that, which would shift the heats.", "Relaxing moves the nearest atoms: 5 Ti by 0.05 Å outwards on average; 5 Ge by 0.02 to 0.14 Å inwards. By the cell's stress and the host's bulk modulus, each atom of Zn would swell the crystal by 0.9 Å³, or 6% of a mean atom's volume. No moment was put on the solute.", "The remaining notes are on the crystal's structure and ground state.", "Another structure of this formula, one built by analogy with a form of HfGe₂, in space group Cmcm, lies 10 meV per atom below the crystal."]}, "run_times": {"this_property": ["Choice of a supercell: 3 s on 16 vCPUs (AMD EPYC).", "r²SCAN single point, 3 runs (6 atoms, 12×12×12 k-mesh): 22 to 30 s each on 4 vCPUs (AMD EPYC), summing to 79 s.", "r²SCAN single point, 4 runs (48 atoms): from 68 s (3×3×3 k-mesh, spin-polarised) to 2.9 min (6×6×6 k-mesh) on 16 vCPUs (AMD EPYC), summing to 7.4 min.", "r²SCAN relaxation in a fixed cell, 4 runs (48 atoms, 3×3×3 k-mesh): from 35 s (4 steps) to 91 s (5 steps) on 16 vCPUs, summing to 3.5 min.", "Together these used 3.0 vCPU-hours.", "Its runs, timed or not, include those on the perfect crystal, but not any shared ones behind its elements' energies and its competing phases."]}}